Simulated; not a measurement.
{"conductor": "Mo (bcc)", "boundary": "Σ13 (510)[001] symmetric tilt boundary", "disorientation_deg": 22.6, "guest": "Sc", "series": ["The resistance that guests add to the Σ13 (510)[001] symmetric tilt boundary of Mo (bcc)", "The resistance that Sc adds to conductors' grain boundaries"], "method": "Landauer transmission at zero bias between two semi-infinite perfect crystals, from plane-wave PAW DFT in our DFT code, in r²SCAN, PBEsol and LAK (the meta-GGA of Lebeda, Aschebrock and Kümmel), all on one structure. The junction's potential comes from a slab of 80 atoms, with about 15 Å or more of each crystal, k-points that span 38 Å or more, a Gaussian smearing of 0.1 eV and no search for lower electronic states. Each crystal's potential comes from a bulk run of its own. The plane waves fade out smoothly around 450 eV in r²SCAN, 300 eV in PBEsol and 570 eV in LAK. The conductance per area, G, is averaged over the electrons' energies at 300 K, with the atoms at rest, and is summed over 1,608 inequivalent k-points in r²SCAN, which the program refined. With G₁ and G₂ the perfect crystals' ballistic conductances, the specific resistance is 1/G − (1/G₁ + 1/G₂)/2, a formula that takes the arriving electrons' directions to be randomised. 1 fΩ m² is 10⁻¹⁵ Ω m². Those sizes and methods are of the cell with 3.95 guests per nm². The clean boundary has the same cutoffs, in its own repeat.", "structure_found_by": "The clean boundary is flat, ordered and at 0 K. 3,068 trials on interatomic potentials, ranked by the learned potential PET-MAD, proposed its forms. r²SCAN relaxed the best in a periodic bicrystal, whose boundaries are about 13 Å apart, and this is the lowest that ended soundly, or the simplest that ties with it. It was then set between two perfect crystals at r²SCAN's lattice, which were held at the offset of that bicrystal's grains, and r²SCAN relaxed the 20 Å between them again, in a slab with about 7 Å or more of each. At 1.32 guests per nm², a learned potential proposed the guest's sites, r²SCAN relaxed 7 of them, and the lowest sound one was taken. Each denser cell starts from that site in a smaller repeat, with no new search, so it needn't be the lowest form at its coverage, and whether it would form wasn't calculated. Every cell was relaxed as a bicrystal with guests at one of its two boundaries, whose grains could part and slide, and then between perfect crystals as the clean one was. The guests are an ordered array, and not a random one. The dilute guest had no moment over 0.1 μB, so no cell has spin.", "tests": "On 15 ordered grain boundaries in 11 conductors, 25 Å of each crystal in the slab changed the resistance by at most 0.5%. Relaxing a region about 10 Å thicker around each of those boundaries changed its resistance by at most 2%. As a second code, SIESTA with TBtrans repeated 200 of our smaller ordered boundaries in PBEsol, on the same structures and by the same formula. Of those, 95 had a guest, and 183 were drawn at random. It gave no result on 2 more. Our DFT code's whole resistance differed from SIESTA's by a median 1.3%, and by at most 20%. In seven null tests, in which the guest was the host's own atom in a shaken supercell, the resistance came within 1.5% of the clean boundary's, and our margin for a real change is twice that. Without the refined run, what the guests add in the main method moved by a median 0.2% of the clean boundary's resistance, and by at most 3%, in 51 cells of 19 cases. A null test at copper's coherent twin was then 3.6% off, so without that run the margin is 7% at a boundary that reflects under a tenth.", "lab_check": "We found no usable measurement of what a known amount of an impurity adds to a boundary's resistance. On elemental metals' clean boundaries this method missed its lab check, as in earlier studies, since real polycrystals resisted up to several times as much.", "the_dilute_site": {"about": "In r²SCAN, PBEsol and RPBE, on r²SCAN's structures, scaled to each method's lattice, at a fixed length and at 0 K. A negative energy favours the boundary over the guest's lowest site in the bulk. In 20 tests, twice the area moved such an energy by about 0.04 eV on average (3 to 6% of the mean size), and by 0.2 eV at most. The lab check above isn't of these energies.", "sort": "in place of Mo", "distance_from_the_boundary's_plane_A": 0.0, "segregation_energy_eV": {"r²SCAN": -1.06, "PBEsol": -0.97, "RPBE": -1.02}}, "by_coverage": [{"guests_per_nm2": 1.32, "guests'_spacing_along_their_rows_and_between_those_A": [9.3, 8.1], "doubts": ["Some of these results are doubtful; see the notes after them."], "results": {"r²SCAN": {"specific_resistance_fOhm_m2": 0.73, "conductance_per_fOhm_m2": 0.6489, "perfect_crystal's_ballistic_conductance_per_fOhm_m2": 1.23, "percent_of_channels_reflected": 47.4, "program's_estimate_of_the_k_sum's_error_in_the_conductance_percent": 0.9}, "PBEsol": {"specific_resistance_fOhm_m2": 0.685, "conductance_per_fOhm_m2": 0.6797, "perfect_crystal's_ballistic_conductance_per_fOhm_m2": 1.27, "percent_of_channels_reflected": 46.6, "program's_estimate_of_the_k_sum's_error_in_the_conductance_percent": 0.8}, "LAK": {"specific_resistance_fOhm_m2": 0.788, "conductance_per_fOhm_m2": 0.6147, "perfect_crystal's_ballistic_conductance_per_fOhm_m2": 1.19, "percent_of_channels_reflected": 48.4, "program's_estimate_of_the_k_sum's_error_in_the_conductance_percent": 0.8}}, "clean_boundary's_specific_resistance_fOhm_m2": {"r²SCAN": 0.588, "PBEsol": 0.56, "LAK": 0.625}, "added_resistance_fOhm_m2": {"r²SCAN": 0.142, "PBEsol": 0.125, "LAK": 0.163}, "added_as_percent_of_the_clean": {"r²SCAN": 24, "PBEsol": 22, "LAK": 26}, "agreement": "All 3 methods with a value have it raise the resistance, by 22% to 26%.", "in_r²SCAN": {"guest's_neighbours_within_1.25_times_its_shortest_bonds_A": {"Mo": [3.01, 3.01, 3.02, 3.02, 3.02, 3.02, 3.02, 3.02, 3.16, 3.16, 3.2, 3.2, 3.27, 3.56, 3.56]}, "widening_over_the_clean_boundary_A": 0.08, "grains'_slide_from_the_start_A": 0.01, "largest_change_in_a_distance_under_3.5_A_from_the_start_A": 0.03, "guest's_Bader_charge_e": 1.5}, "notes_on_the_results": {"doubts": ["In r²SCAN and PBEsol and LAK this cell or the clean one lacks the second, refined self-consistent run, so their difference is less sure."]}}, {"guests_per_nm2": 3.95, "guests'_spacing_along_their_rows_and_between_those_A": [3.2, 8.0], "doubts": ["Some of these results are doubtful; see the notes after them."], "results": {"r²SCAN": {"specific_resistance_fOhm_m2": 0.914, "conductance_per_fOhm_m2": 0.5806, "perfect_crystal's_ballistic_conductance_per_fOhm_m2": 1.24, "percent_of_channels_reflected": 53.0, "program's_estimate_of_the_k_sum's_error_in_the_conductance_percent": 0.7}, "PBEsol": {"specific_resistance_fOhm_m2": 0.872, "conductance_per_fOhm_m2": 0.6032, "perfect_crystal's_ballistic_conductance_per_fOhm_m2": 1.27, "percent_of_channels_reflected": 52.6, "program's_estimate_of_the_k_sum's_error_in_the_conductance_percent": 0.8}, "LAK": {"specific_resistance_fOhm_m2": 0.975, "conductance_per_fOhm_m2": 0.5519, "perfect_crystal's_ballistic_conductance_per_fOhm_m2": 1.19, "percent_of_channels_reflected": 53.8, "program's_estimate_of_the_k_sum's_error_in_the_conductance_percent": 0.8}}, "clean_boundary's_specific_resistance_fOhm_m2": {"r²SCAN": 0.588, "PBEsol": 0.56, "LAK": 0.625}, "added_resistance_fOhm_m2": {"r²SCAN": 0.326, "PBEsol": 0.312, "LAK": 0.35}, "added_as_percent_of_the_clean": {"r²SCAN": 55, "PBEsol": 56, "LAK": 56}, "agreement": "All 3 methods with a value have it raise the resistance, by 55% to 56%.", "in_r²SCAN": {"guest's_neighbours_within_1.25_times_its_shortest_bonds_A": {"Mo": [3.04, 3.04, 3.05, 3.05, 3.09, 3.09, 3.12, 3.12, 3.19, 3.19, 3.24, 3.63, 3.63], "Sc": [3.15, 3.15]}, "widening_over_the_clean_boundary_A": 0.22, "grains'_slide_from_the_start_A": 0.04, "largest_change_in_a_distance_under_3.5_A_from_the_start_A": 0.11, "guest's_Bader_charge_e": 1.45}, "notes_on_the_results": {"doubts": ["In r²SCAN and PBEsol and LAK this cell or the clean one lacks the second, refined self-consistent run, so their difference is less sure."]}}], "the_boundary": {"about": "In r²SCAN, for the clean boundary in the periodic bicrystal. A bond joins atoms within 3.8 Å. An atom is disturbed if its neighbours lie, as a root mean square, over a tenth of the shortest bond from their places in either grain.", "lattice_constants_A": [3.151, 3.151, 3.151], "energy_J_m2": 1.951, "excess_volume_A3_per_A2": 0.21, "repeat's_area_A2": 25.3, "the_boundary's_plane_is": "a mirror", "disturbed_atoms_per_nm2": 23.7, "net_bonds_missing_per_nm2": 11.9, "shortest_distances_A": {"bicrystal": {"Mo–Mo": 2.54}, "bulk": {"Mo–Mo": 2.73}}}, "structure_at_3.95_guests_per_nm2": {"guest's_place_among_the_atoms_between_counted_from_0": 16, "repeat_in_the_plane_A": [[3.1508, 0.0, 0.0], [-1.5754, 8.0329, 0.0]], "lower_crystal": {"fills_the_heights_below_A": 3.205, "vectors_A": [[3.1508, 0.0, 0.0], [1.5754, 8.0329, 0.0], [0.0, -3.0896, 0.6179]], "atoms_A": [["Mo", 1.578, 0.007, 6.604]]}, "atoms_between_A": [["Mo", 0.003, 7.42, 3.516], ["Mo", 0.003, 4.331, 4.128], ["Mo", 0.004, 1.236, 4.751], ["Mo", 1.579, 6.183, 5.37], ["Mo", 1.579, 3.094, 5.98], ["Mo", 1.58, 0.011, 6.617], ["Mo", 0.004, 4.957, 7.218], ["Mo", 0.004, 1.858, 7.839], ["Mo", 1.581, 6.815, 8.47], ["Mo", 1.579, 3.701, 9.041], ["Mo", 1.583, 0.621, 9.755], ["Mo", 0.004, 5.587, 10.274], ["Mo", 0.002, 2.451, 10.882], ["Mo", 1.59, 7.412, 11.592], ["Mo", 1.566, 4.247, 12.016], ["Mo", 0.027, 6.119, 13.314], ["Sc", 1.603, 1.33, 13.314], ["Mo", 1.639, 4.247, 14.612], ["Mo", 1.614, 7.412, 15.036], ["Mo", 0.052, 2.451, 15.746], ["Mo", 0.051, 5.587, 16.354], ["Mo", 1.621, 0.621, 16.873], ["Mo", 1.626, 3.701, 17.587], ["Mo", 1.624, 6.815, 18.158], ["Mo", 0.051, 1.858, 18.789], ["Mo", 0.05, 4.957, 19.41], ["Mo", 1.625, 0.011, 20.011], ["Mo", 1.626, 3.094, 20.648], ["Mo", 1.626, 6.183, 21.258], ["Mo", 0.051, 1.236, 21.877], ["Mo", 0.051, 4.331, 22.5], ["Mo", 0.051, 7.42, 23.112]], "upper_crystal": {"fills_the_heights_above_A": 23.422, "vectors_A": [[-3.1508, 0.0, 0.0], [-1.5754, -8.0329, 0.0], [0.0, 3.0896, 0.6179]], "atoms_A": [["Mo", 1.627, 0.007, 20.024]]}}, "run_times": ["r²SCAN relaxation between two leads, in our DFT code (54 atoms): 13 s on one H200.", "r²SCAN relaxation of a bicrystal and its third vector, in our DFT code, 2 runs (126 atoms): 172 to 202 s each on 32 vCPUs (Intel Xeon).", "r²SCAN relaxation between two leads, in our DFT code, 2 runs (54 to 162 atoms): 108 to 737 s each on 32 vCPUs (AMD EPYC 9755, Intel Xeon).", "r²SCAN transmission in our DFT code, 2 runs (80 to 240 atoms): 141 to 344 s each on one H100.", "PBEsol transmission in our DFT code, 3 runs (80 to 240 atoms): 41 to 362 s each on one H100.", "LAK transmission in our DFT code, 2 runs (80 to 240 atoms): 200 to 435 s each on one H100.", "r²SCAN transmission in our DFT code (80 atoms): 797 s on 32 vCPUs (Intel Xeon).", "LAK transmission in our DFT code (80 atoms): 962 s on 32 vCPUs (AMD EPYC 9755).", "r²SCAN relaxation of a bicrystal and its third vector, in our DFT code, 2 runs (42 atoms): 22 to 222 s each on 16 vCPUs (Intel Xeon)."]}